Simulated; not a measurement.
{"formula": "YMnCoB2", "space_group": "I-4m2", "property": "optical response and colour of a metal", "method": {"name": "r²SCAN", "program": "dft", "known_error": "In our tests on 21 metals, its reflectance near 633 nm missed the measured one by 4 percentage points in the median, but by 19 to 28 in copper, TiN and AuAl₂, and in an earlier test by 38 in VN."}, "notes": ["The spectrum is that of independent particles, without local fields or spin–orbit coupling. The free electrons' damping isn't calculated, but taken as 0.1 eV. The transitions between bands are smeared by 0.1 eV, and their lifetimes, which would smooth peaks and dips, are left out.", "A reflectance is a flat surface's at normal incidence, and the colour is that of its mirror reflection in daylight. They and ε are means over polarisations. The film is free-standing and has that mean ε, and the sunlight is AM1.5G. The sphere is far smaller than the wavelength, and a value for a range is a mean over photon energy.", "These are the figures of the magnetic order that is given, and can change much with that order. The plasma energy and colour can be far off if the moments are false.", "The lowest plasmon is taken as the first energy at which ε₁ rises through zero with an ε₂ under 2, or under 5 if that zero is sharp. The strongest peak of energy loss can lie far higher. Over 8 eV ε₁ often grazes zero, so the plasmon can be many eV wide, and another zero could have counted. Its energy hasn't been tested against measurement.", "The remaining notes are on the crystal's structure and ground state.", "r²SCAN puts the magnetic metals Cr, Fe and Co too low in energy beside many of their compounds, so one that has been made can seem unstable, most of all where that element is among its competing phases.", "r²SCAN can give a metal moments that are too large, or that the real one lacks, and can choose the wrong order."], "values": {"unscreened_plasma_energy_of_free_electrons_eV": 3.96, "polarisation_of_plasmon_and_onset": "none, as they are those of the mean ε", "lowest_plasmon_eV": 18.06, "interband_onset_eV": null, "reflectance_percent": {"450 nm": 42, "550 nm": 45, "633 nm": 49, "650 nm": 49}, "permittivity_at_633_nm": {"ε1": 1.6, "ε2": 17}, "interband_ε2": {"0.5 eV": 12, "0.75 eV": 13, "1 eV": 26, "1.25 eV": 28, "1.5 eV": 23, "2 eV": 16, "3 eV": 13, "5 eV": 9.1}, "colour_CIELAB": {"L*": 73, "a*": 2, "b*": 3, "C*": 4}, "sunlight_absorbed_by_an_opaque_piece_percent": 49, "daylight_through_a_10_nm_film_percent": 30, "width_of_hyperbolic_range_eV": 0.0, "absorption_of_a_small_sphere_in_water_um2_per_um3": {"400 to 700 nm": 16, "700 to 1350 nm": 5.3}, "mean_interband_ε2_from_800_to_2500_nm": 21}, "structure": {"cell": {"a": 3.535, "c": 9.718}, "sites": [["Y", "2a", 0, 0, 0], ["Mn", "2c", 0, 0.5, 0.25], ["Co", "2d", 0, 0.5, 0.75], ["B", "4e", 0, 0, 0.3578]], "relaxed_in": "r²SCAN", "starting_structure": "a calculated one from the Alexandria database"}, "ground_state": {"method": "r²SCAN", "program": "dft", "energy_above_hull_meV_per_atom": 61, "magnetic_order": "ferromagnetic"}, "notes_on_the_results": {"notes": ["The mean ε₁ first rises through zero at 0.70 eV, but with an ε₂ of 17 that is too damped to count as a plasmon. The lowest zero that is sharp, or has little loss, is the plasmon at 18.06 eV.", "Up to 8 eV, the mean ε₂ of the transitions between bands has a local peak of 28 at 1.2 eV. It is already over 1 at 0.3 eV, the lowest energy that is looked at, so no onset is given. A clear window, in which it stays under 1 just above the plasmon, is looked for only where the plasmon lies under 5 eV.", "The absorption of a small sphere of it in water has no strong, clear peak between 0.5 and 5 eV, but rises to 58 μm² per μm³ by 5 eV. The sphere's plasmon needs ε₁ near −3.5 and a small ε₂.", "From 3.39 eV to 5.10 eV, ε₁ is negative for one polarisation and positive for another, and that is the widest of several such stretches. But to count as hyperbolic it has to be larger in size than ε₂ in both, and no such range is 0.05 eV wide. Within that stretch it comes nearest at 3.68 eV, where ε is −2.4 + 12i across c and 4.9 + 10i along c."]}, "run_times": {"this_property": ["r²SCAN single point with independent-particle optics (5 atoms, 1,568 k-points, 784-point k-mesh for the optics, 63 bands, k·p interpolation between the k-points, spin-polarised): 83 s on 4 vCPUs (AMD EPYC)."]}}